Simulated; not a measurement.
{"formula": "ZrPtPb", "space_group": "F-43m", "property": "effective masses", "method": {"name": "r²SCAN without spin–orbit coupling or phonons, as the bare bands' conductivity masses, averaged over each edge's carriers at 300 K", "program": "The DFT code and BoltzTraP2 26.3.1", "known_error": "In our tests against HSE06 with spin–orbit coupling, r²SCAN's mean masses were 8% off for the electrons of 12 semiconductors and 13% off for the holes of nine, which were mostly too light."}, "notes": ["The distance to the next band is the least at one k-point, among the states within 0.1 eV of the edge.", "Spin–orbit coupling on its heavy atoms can change the masses markedly.", "Spin–orbit coupling splits a degenerate valence top, and in our tests on nine cubic crystals made the holes' density-of-states mass 1.8 times lighter.", "The remaining notes are on the crystal's structure and ground state.", "In an intermetallic compound, boride, carbide or silicide of a transition metal, the gap in r²SCAN can be too wide as well as too narrow.", "With spin–orbit coupling a gap in r²SCAN is usually too narrow, so it needn't be nearer the real one than the gap without."], "values": {"electron_mass_mₑ": 0.82, "electron_density_of_states_mass_mₑ": 1.9, "effective_density_of_conduction_states_at_300_K_per_cm3": 6.4e+19, "conduction_bottom_at": "X", "distance_to_the_next_conduction_band_eV": 0.64, "hole_mass_mₑ": 0.7, "hole_density_of_states_mass_mₑ": 2.1, "effective_density_of_valence_states_at_300_K_per_cm3": 7.6e+19, "valence_top_at": "Γ", "distance_to_the_next_valence_band_eV": 0.0}, "structure": {"cell": {"a": 6.464}, "sites": [["Zr", "4a", 0, 0, 0], ["Pt", "4c", 0.25, 0.25, 0.25], ["Pb", "4b", 0.5, 0.5, 0.5]], "relaxed_in": "r²SCAN", "starting_structure": "a calculated one from the Alexandria database"}, "ground_state": {"method": "r²SCAN", "program": "dft", "energy_above_hull_meV_per_atom": 0, "magnetic_order": "none"}, "notes_on_the_results": {"notes": ["Three bands meet at the valence top, to within 5 meV."]}, "run_times": {"this_property": ["r²SCAN single point with band energies, 6 runs (3 atoms, 7×7×7 k-mesh): from 6 s (bands at 178 k-points) to 17 s (bands at 320 k-points) on 4 vCPUs (AMD EPYC), summing to 62 s.", "BoltzTraP2, band interpolation and Boltzmann transport (3 atoms, 4 bands, 519 irreducible k-points): 27 s on 4 vCPUs (AMD EPYC).", "Together these used 5.9 vCPU-minutes."]}}